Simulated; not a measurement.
{"formula": "La2MgGaN", "space_group": "P4/mmm", "property": "orbital make-up of the electronic states", "method": {"name": "r²SCAN, with Löwdin's projections of the states", "program": "our DFT code", "known_error": "In our tests on 61 crystals, our DFT code and VASP agreed within 0.05 eV on a centre and 1 point on a share nine times in ten, but another choice of orbitals often changes a share by 10 to 60% of itself, and typically moves a centre by 0.1 eV, or by 0.3 for an early metal's d and 0.7 for a metal's p."}, "notes": ["Our DFT code projects the states on free atoms' orbitals, made orthogonal by Löwdin's method, and our own script averages over energy, so counts and shares are approximate.", "A shell's centre is the mean energy of the middle 80% of its filled states, over all its element's atoms, and its marks are the means around their 10% and 90% points. Its count includes its share of the bonds, so a formally empty shell has one too.", "What a shell has below the lowest energy that is counted, as in the 2s bands of N, O and F, is left out, so its count can be short.", "Energies are from the Fermi level, and states are counted down to −12 eV, or −17 for Ga 4s. A shell may have gaps between its marks, so its centre is a mean and needn't be a level. Weight in a distant band can pull a mark far out, and the centre too.", "Densities of states are of both spins, and are converged to about 5%, except beside narrow peaks and in dips. Those at the Fermi level are averaged over about 0.1 eV, so beside a steep edge they take in its tail.", "The rest of the states lies in shells that aren't named, such as most elements' outer s, or in no orbital, as between the atoms. Most metals' empty p shells aren't projected on, so their neighbours' counts and shares take in part of that weight.", "The d shell of La is wide enough to take in part of the neighbours' states, so its weight in the filled states and at the Fermi level can be too high.", "The f shell of La is empty in the free atom, so its count is mixed in from other states, and its weight in the filled states and at the Fermi level depends much on the projection."], "values": {"filled_shells": {"La 5d": {"electrons_per_atom": 2.0, "centre_eV": -2.08, "lower_mark_eV": -5.2, "upper_mark_eV": -0.4}, "La 4f": {"electrons_per_atom": 0.2, "centre_eV": -1.81, "lower_mark_eV": -4.1, "upper_mark_eV": -0.3}, "Ga 4s": {"electrons_per_atom": 1.3, "centre_eV": -5.66, "lower_mark_eV": -6.1, "upper_mark_eV": -4.4}, "Ga 4p": {"electrons_per_atom": 2.4, "centre_eV": -1.08, "lower_mark_eV": -2.2, "upper_mark_eV": -0.3}, "N 2p": {"electrons_per_atom": 4.2, "centre_eV": -3.29, "lower_mark_eV": -4.7, "upper_mark_eV": -1.9}}, "states_at_the_fermi_level_per_eV_per_atom": 0.27, "mean_states_per_eV_per_atom_in_ranges_from_the_fermi_level": {"−1.5 to 0 eV": 0.59, "−0.3 to 0 eV": 0.36, "0 to 0.3 eV": 0.26, "0 to 1.5 eV": 0.51}, "shares_at_the_fermi_level_percent": {"La 5d": 57, "Ga 4p": 25, "La 4f": 7, "N 2p": 2, "the rest": 9}, "states_at_the_fermi_level_per_eV_per_atom_of_its_element": {"La 5d": 0.38, "La 4f": 0.044, "Ga 4s": 0.004, "Ga 4p": 0.33, "N 2p": 0.028}}, "structure": {"cell": {"a": 5.13, "c": 4.326}, "sites": [["La", "2e", 0, 0.5, 0.5], ["Mg", "1a", 0, 0, 0], ["Ga", "1c", 0.5, 0.5, 0], ["N", "1b", 0, 0, 0.5]], "relaxed_in": "r²SCAN", "starting_structure": "a calculated one from the Alexandria database"}, "ground_state": {"method": "r²SCAN", "program": "our DFT code", "energy_above_hull_meV_per_atom": 98, "magnetic_order": "none"}, "notes_on_the_results": {"notes": ["Within 1.5 eV of the Fermi level the density of states, per eV and atom and averaged over about 0.1 eV, is highest (0.78) at −0.40 eV. It stays above half of that from −2.38 to −0.18 eV, which reaches beyond those 1.5 eV. Within 1.5 eV of the Fermi level it is lowest (0.24) at +0.05 eV."]}, "run_times": {"this_property": ["Our DFT code, r²SCAN single point with density of states (5 atoms, 392 k-points, 2,535-point k-mesh for the density of states): 37 s on 4 vCPUs (Intel Xeon)."]}}